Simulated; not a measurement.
{"formula": "CsFe2Se3", "space_group": "Cmcm", "property": "dielectric response", "method": {"name": "r²SCAN+rVV10 finite displacements for the vibrations and the Born charges, by forces and Berry phases, and HSE06 perturbation theory for the electronic permittivity, at 0 K, in its magnetic order and averaged over that order's domains", "program": "dft", "known_error": "In our tests of this method on magnetic insulators in which HSE06 gave a value, most of them with a U, the electronic permittivity was typically 5% from the measured one (12 crystals, whose mean errors reached 10%), and the static one typically 7% (15, many measured at room temperature, whose mean errors reached 21%)."}, "notes": ["Perturbation theory here doesn't take r²SCAN with spin, so the electronic permittivity is HSE06's, on the same structure.", "The indices and the reflectance, at normal incidence, hold well below the gap and above the vibrations, and the polarisability is by Clausius and Mossotti's relation. A single permittivity is a mean over directions, and the single index and the reflectance follow from the mean electronic permittivity. The principal indices are listed lowest first, and the birefringence is their spread.", "Tensors have x along a and y in the plane of a and b, and a Born tensor is that of the atom at its site's listed position, with a row for each direction of the field. An element's sites are numbered in the structure's order.", "The listed frequencies are harmonic, at Γ and transverse, with each degenerate set given once. Stability away from Γ wasn't calculated.", "The remaining notes are on the crystal's structure and ground state.", "Without a U, the gap in r²SCAN+rVV10 of a compound with moments on an open d shell can be several times too narrow.", "r²SCAN+rVV10 can choose the wrong magnetic order, or give one to a crystal that really has none."], "caution": "Some of these results are doubtful; see the notes after them.", "structure": {"cell": {"a": 9.711, "b": 11.84, "c": 5.733}, "sites": [["Cs", "4c", 0, 0.1626, 0.25], ["Fe", "8e", 0.3615, 0, 0], ["Se", "4c", 0, 0.6225, 0.25], ["Se", "8g", 0.2295, 0.8874, 0.25]], "relaxed_in": "r²SCAN+rVV10", "starting_structure": "a calculated one from the Materials Project"}, "values": {"static_permittivity": 8.36, "electronic_permittivity": 6.01, "ionic_permittivity": 2.35, "refractive_index": 2.45, "principal_refractive_indices": [2.11, 2.495, 2.711], "birefringence": 0.601, "reflectance_below_the_gap": 0.177, "electronic_polarisability_Å3_per_formula_unit": 24.6, "static_permittivity_tensor": [[8.5, 0, 0], [0, 6.54, 0], [0, 0, 10.0]], "electronic_permittivity_tensor": [[6.22, 0, 0], [0, 4.45, 0], [0, 0, 7.35]], "born_charges_e": [{"site": "Cs", "mean": 1.46, "tensor": [[1.64, 0, 0], [0, 1.43, 0], [0, 0, 1.3]]}, {"site": "Fe", "mean": 1.22, "tensor": [[0.68, 0, 0], [0, 0.66, -0.45], [0, -0.76, 2.32]]}, {"site": "Se1", "mean": -0.84, "tensor": [[-0.08, 0, 0], [0, -0.57, 0], [0, 0, -1.88]]}, {"site": "Se2", "mean": -1.53, "tensor": [[-1.46, -0.99, 0], [-0.67, -1.09, 0], [0, 0, -2.03]]}], "infrared_active_frequencies_cm-1": [57, 64, 67, 72, 87, 91, 141, 178, 225, 249, 269, 276, 307], "permittivity_that_each_adds": [0.53, 0.57, 0.3, 0.09, 0.0, 0.05, 0.01, 0.04, 0.05, 0.54, 0.1, 0.01, 0.06], "other_optical_frequencies_cm-1": [31, 48, 58, 64, 74, 88, 93, 107, 110, 117, 136, 176, 197, 198, 222, 248, 251, 260, 295, 313], "highest_polar_longitudinal_frequency_cm-1": 313}, "ground_state": {"method": "r²SCAN+rVV10", "program": "dft", "energy_above_hull_meV_per_atom": 0, "magnetic_order": "antiferromagnetic"}, "notes_on_the_results": {"notes": ["Of the 2.35 that the ions add to the mean permittivity, 0.57 comes from the vibration at 64 cm⁻¹ (kinetic energy 61% Cs, 25% Se and 14% Fe), 0.54 from that at 249 cm⁻¹ (69% Fe and 31% Se) and 0.53 from that at 57 cm⁻¹ (57% Cs, 29% Se and 14% Fe). The polar vibrations' mean frequency, weighted by what each adds and taken over inverse squares, is 76 cm⁻¹.", "The lowest optical vibration's kinetic energy is 64% Se, 23% Cs and 13% Fe, and the highest one's 70% Fe and 30% Se.", "Where the gap without exact exchange is narrow or closed, as it is here, HSE06's electronic permittivity can be far off.", "Whether it has a gap depends on its magnetic state, since it is a metal in at least one other that was tried.", "The structure's symmetry forbids piezoelectricity.", "For comparison, the crystal was relaxed again and calculated wholly in PBEsol, with a U of 3.5 eV on Fe, without dispersion forces. Its volume there is 0.9% larger. Its gap on the k-mesh is then 0.97 eV. That gives a mean electronic permittivity of 7.55 and a static one of 11.2, with the lowest vibration at 27 cm⁻¹. That relaxation, and any run in PBEsol with phonons or Berry phases, count in this record's times, but not in its values."]}, "run_times": {"this_property": ["r²SCAN+rVV10 finite-difference Γ-point phonons with their ground state (24 atoms, 32 k-points, spin-polarised): 5.9 min on 16 vCPUs (AMD EPYC).", "r²SCAN+rVV10 single point with Berry-phase polarisation, 23 runs (24 atoms, 105 k-points, spin-polarised): 56 s to 6.0 min each on 16 vCPUs, summing to 75 min.", "HSE06 single point (24 atoms, 12 k-points, spin-polarised): 49 s on 16 vCPUs (AMD EPYC).", "HSE06 DFPT permittivity and Born charges with their ground state (24 atoms, 12 k-points, further k-points of its own for the field's response, spin-polarised): 26 min on 32 vCPUs (Intel Xeon).", "PBEsol+U single point (24 atoms, 18 k-points, spin-polarised): 29 s on 4 vCPUs (AMD EPYC).", "PBEsol+U single point (24 atoms, 60 k-points, spin-polarised): 25 s on 16 vCPUs (AMD EPYC).", "PBEsol+U relaxation (24 atoms, 18 k-points, spin-polarised, 5 steps): 26 s on 16 vCPUs (AMD EPYC).", "PBEsol+U single point with band energies, 3 runs (24 atoms, 60 k-points, spin-polarised): from 31 s (bands at 8 k-points) to 82 s (bands at 94 k-points) on 16 vCPUs (AMD EPYC), summing to 2.4 min.", "PBEsol+U DFPT Γ-point phonons, permittivity and Born charges with their ground state (24 atoms, 32 k-points, further k-points of its own for the field's response, spin-polarised): 16 min on 16 vCPUs (Intel Xeon).", "Together these used 41 vCPU-hours."]}}